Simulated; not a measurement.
{"formula": "TlHgPF6", "space_group": "Cm", "property": "effective masses", "method": {"name": "r²SCAN+rVV10 without spin–orbit coupling or phonons, as the bare bands' conductivity masses, averaged over each edge's carriers at 300 K", "program": "The DFT code and BoltzTraP2 26.3.1", "known_error": "Without spin–orbit coupling, masses in compounds of Tl, Pb, Bi, Po or At can be far off, and in our tests on two lead chalcogenides were about four times the measured ones or more."}, "notes": ["A carrier's mass is the harmonic mean over directions.", "The distance to the next band is the least at one k-point, among the states within 0.1 eV of the edge.", "Spin–orbit coupling on its heavy atoms can change the masses markedly.", "Coordinates of k are in the reciprocal axes of the conventional cell.", "The remaining notes are on the crystal's structure and ground state.", "Without spin–orbit coupling, the gap in r²SCAN+rVV10 of a halide of Tl or Pb is typically about 10% too narrow.", "With spin–orbit coupling a gap in r²SCAN+rVV10 is usually too narrow, so it needn't be nearer the real one than the gap without."], "caution": "The crystal's structure or ground state is in some doubt; see the notes after the results.", "values": {"electron_mass_mₑ": 0.61, "electron_masses_by_direction_mₑ": {"along b": 0.46, "at 2° from the normal to the bc plane": 0.5, "at 2° from c": 1.3}, "electron_density_of_states_mass_mₑ": 1.0, "effective_density_of_conduction_states_at_300_K_per_cm3": 2.6e+19, "conduction_bottom_at": "near k = (0.01, 0.63, 0)", "distance_to_the_next_conduction_band_eV": 1.75, "hole_mass_mₑ": 0.75, "hole_masses_by_direction_mₑ": {"at 3° from the normal to the bc plane": 0.41, "along b": 0.72, "at 3° from c": 5.2}, "hole_density_of_states_mass_mₑ": 1.1, "effective_density_of_valence_states_at_300_K_per_cm3": 2.9e+19, "valence_top_at": "Γ", "distance_to_the_next_valence_band_eV": "over 3"}, "structure": {"cell": {"a": 9.701, "b": 5.384, "c": 5.553, "beta": 91.54}, "sites": [["Tl", "2a", 0, 0, 0], ["Hg", "2a", 0.3273, 0, 0.1698], ["P", "2a", 0.6685, 0, 0.5912], ["F", "2a", 0.608, 0, 0.8621], ["F", "2a", 0.7268, 0, 0.3221], ["F", "4b", 0.0586, 0.2859, 0.5149], ["F", "4b", 0.2784, 0.2884, 0.6717]], "relaxed_in": "r²SCAN+rVV10", "starting_structure": "a calculated one from the Alexandria database"}, "ground_state": {"method": "r²SCAN+rVV10", "program": "dft", "energy_above_hull_meV_per_atom": 63, "magnetic_order": "none"}, "notes_on_the_results": {"notes": ["Holes, whose edge lies at Γ: 0.41 mₑ at 3° from the normal to the bc plane, 0.72 along b and 5.18 at 3° from c, with a harmonic mean of 0.75. Their density-of-states mass, with all bands and valleys, is 1.09 mₑ. At the edge's own wavevector, the next band lies 3.61 eV lower. Among the states within 0.1 eV of the edge, that vertical distance falls to about 3.48 eV.", "The remaining notes are on the crystal's structure and ground state.", "The crystal's relaxation began in space group P1 with 9 atoms in the primitive cell, and ended within 0.03 Å of the higher symmetry of space group Cm.", "The crystal's strongest bonds, judged by their lengths, formed layers before its relaxation, and now form a three-dimensional network."]}, "run_times": {"this_property": ["r²SCAN+rVV10 single point with band energies, 5 runs (9 atoms, 64 k-points): from 14 s (bands at 226 k-points) to 29 s (bands at 296 k-points) on 16 vCPUs (Intel Xeon), summing to 90 s.", "r²SCAN+rVV10 single point with band energies (9 atoms, 64 k-points, bands at 1 k-point): 18 s on 4 vCPUs (Intel Xeon).", "BoltzTraP2, band interpolation and Boltzmann transport (9 atoms, 2 bands, 734 irreducible k-points): 14 s on 4 vCPUs (AMD EPYC).", "Together these used 26 vCPU-minutes."]}}